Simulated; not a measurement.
{"fragment": "Al(CH3)", "formula": "AlCH3", "covered_by": "Al(CH3)*, 7 in the cell, or 6.9 a nm²", "face": "RhAl(110)", "about": "Part of a network of reactions for the thermal atomic layer deposition of RhAl on itself. The slab was cut from the crystal at rev-vdW-DF2's lattice (a = 2.990 Å), and is 6.4 Å thick, with its lowest 50% of atoms held and Al and Rh outermost. In rev-vdW-DF2 it had the lowest surface energy of 8 endings of 5 low-index faces that aren't polar, each in its smallest cell, at chemical potentials midway between those of the film's equilibria with its two neighbouring solids. In rev-vdW-DF2's tests of this slab with Cl, CO and an adatom, a finer k-mesh than the energies' moved an energy of adsorption by up to 0.04 eV (2.3%), a wider cell (where the site was the same) by 0.009 eV (0.5%), and more held layers by 0.06 eV (3.7%), where the percentages are of those energies' mean size.", "method": "Plane-wave PAW DFT in our DFT code. rev-vdW-DF2 made the structures and vibrations, from starts that learned potentials proposed, and r²SCAN+rVV10, optB88-vdW and RPBE are single points on those structures. optB88-vdW is close kin to rev-vdW-DF2, so their agreement shows little. RPBE has no dispersion, so it binds large fragments too weakly, to the slab and to each other. A star marks what is adsorbed. Energies are electronic, with no zero-point energy unless they say so. PET-MAD ran with D3 dispersion. The slab is Al32Rh32, with its lowest 32 atoms held, in a cell of 1.01 nm² by 25 Å, with a dipole correction. Its k-mesh is 2×2 shifted for structures and 3×3 for energies, which are extrapolated from a Gaussian smearing of 0.2 eV. Each energy had a search for lower electronic states. rev-vdW-DF2's also tested for a magnet, and the other methods have spin only where it found one. In a bond or a structure the slab's atoms are marked (s) and the layer's (l), and z is from the slab's highest atom under the layer alone. Atoms count as bonded within 1.22 times the sum of their covalent radii plus 0.1 Å, and hollows of different stacking aren't told apart. Wavenumbers are with the slab held still, so by the reduced mass the stretch of a bond to one of its atoms is too low, by up to about half where that atom is much the lighter. The layer is held still too, so the stretch of a heavy atom's bond to one of its light atoms can be several times too low. The layer's copies are spectators, and whatever the equation names is added to them. Every structure has that same count, which stay whole on the slab but are arranged anew, and its energy is taken against the layer alone, as its own search arranged it, which needn't be the lowest way. What is added can squeeze the spectators into the rest of a small cell, which can cost more than on a wide face at this coverage. Only a metal atom that is added, bare or in a complex, may bond to spectators, and not if one of its ligands is their like. Any other bond to one counts as another species, and so as another step. Whether such a layer would form, or last at a process's temperature, isn't tested here.", "the_layer_alone_in_rev-vdW-DF2": {"copies_by_their_bonds": {"Al to 2 Al and 2 Rh": 7}, "contacts_of_bonding_length_between_copies": {"Al–Al": 4}}, "known_errors": ["Against 9 binding energies of H, O and small molecules on Ru, Rh and Ir, derived from measurements, the mean absolute error was 0.33 eV (29% of the mean size) in rev-vdW-DF2, 0.49 (43%) in r²SCAN+rVV10, 0.33 (29%) in optB88-vdW and 0.29 (25%) in RPBE. In rev-vdW-DF2, all of them were too strong. RPBE's error is mostly that of NH₃ and two alkanes, which it binds too weakly or not at all. In rev-vdW-DF2, 7 differences between them of over 0.2 eV (0.61 on average) were 25% off, and 100% had the right sign. So rev-vdW-DF2 missed our pass mark (0.2 eV and 25%, with differences under 50% off and 85% right in sign). Trends between faces are barely tested. No measured case had a halogen, a precursor or a large ligand, or was on Mo or a compound.", "In all 26 whole reactions that were checked against tabulated enthalpies (of metal halides, carbonyls and RuO₄), all four methods put the way from the gaseous precursor to the film too far uphill, by a mean 1.6 to 1.9 eV a molecule (47% to 57% of the mean size). Their spread doesn't show this error, and how it's shared among the steps is unknown.", "That check is of clean faces. Among spectators only two values were checked, water's binding among O on Ru and CO's barrier to burning among O on Rh (with 0.44 of a layer, against the measured 0.5), and the mean absolute error was 0.18 eV (20% of the mean size) in rev-vdW-DF2, 0.33 (37%) in r²SCAN+rVV10, 0.18 (21%) in optB88-vdW and 0.27 (30%) in RPBE. These are too few for a pass.", "A lower arrangement may exist. A fragment that is no step's reactant has seldom had such a start.", "Of 161 random states and tops on covered faces, a search twice as long from another seed found one lower by over 0.1 eV for 29 (18%), by 1.12 eV at most, and only a higher one for 25. It found one for 1 of the 2 that had none.", "In 14 random cases with no spin in the narrower cells, VASP's r²SCAN+rVV10 gave the saddles' heights over their two ends within 0.008 eV of this program's on average (1.0% of their mean size), and 0.04 eV at worst."], "search": "The learned potential PET-MAD relaxed 64 starts, and then 32 changes to the lowest. Another learned potential relaxed the lowest again. DFT relaxed 2 of the proposed structures.", "reaction": "Al(solid) + CH4(g) → Al(CH3)* + 0.5 H2(g)", "its_energy_eV": {"covered": {"rev-vdW-DF2": 0.03, "r²SCAN+rVV10": -0.06, "optB88-vdW": -0.04, "RPBE": 0.85, "range": "0.91 eV, 371% of their mean size (0.09 eV without RPBE)", "signs": "differ, but only by RPBE's"}, "clean": {"rev-vdW-DF2": -0.95, "r²SCAN+rVV10": -1.01, "optB88-vdW": -1.03, "RPBE": -0.64}}, "rise_from_the_clean_face_eV": {"rev-vdW-DF2": 0.99, "r²SCAN+rVV10": 0.95, "optB88-vdW": 1.0, "RPBE": 1.49, "range": "0.54 eV, 49% of their mean size (0.05 eV without RPBE)", "signs": "agree"}, "in_rev-vdW-DF2": {"bonded": "Al to 2 Al and 2 Rh; Al to a spectator's Al (×2)", "bonded_on_the_clean_face": "Al to 2 Al and 2 Rh", "bonds_to_the_slab_Å": {"Al1–Rh(s)": [2.44, 2.44], "Al1–Al(s)": [2.83, 3.08]}, "own_bonds_Å": {"Al1–C2": 1.98, "C2–H3": 1.1, "C2–H4": 1.1, "C2–H5": 1.1}, "bader_charge_e": 1.07, "bader_charges_e": {"Al1": 1.8, "C2": -0.72, "H3": -0.01, "H4": 0.01, "H5": -0.01}, "work_function_eV": {"the_layer_alone": 3.89, "with_it": 3.85}, "wavenumbers_cm-1": "122 162 193 210 239 247 587 615 636 1167 1393 1393 2940 3012 3025", "to_the_nearest_spectators_Å": ["Al1–Al(l) 3.02", "Al1–Al(l) 3.02", "H3–H(l) 2.07", "H5–H(l) 2.07"], "structure_Å": "Al1 0.00 0.00 1.88; C2 0.40 -0.28 3.80; H3 0.36 -1.35 4.06; H4 -0.33 0.23 4.45; H5 1.39 0.10 4.06; Al(s) 1.58 -1.12 -0.17; Al(s) -1.87 1.32 -0.17; Rh(s) 0.70 1.34 -0.04; Rh(s) -1.03 -1.11 -0.04; Al(l) 1.40 2.67 1.88; Al(l) -2.05 -2.21 1.88; H(l) 1.03 -3.30 4.06; H(l) 3.46 0.12 4.06"}, "run_times": ["a search for a fragment's layers with the learned potential PET-MAD (124 atoms): 4,062 s on 16 vCPUs (AMD EPYC).", "anneals by molecular dynamics, and relaxations with a learned potential, and not DFT, 2 runs (99 to 104 atoms): 33 to 92 s each on one shared H100.", "relaxations with a learned potential, and not DFT, 3 runs (99 to 104 atoms): 1 to 2 s each on one shared H100.", "rev-vdW-DF2 relaxation of a slab in our DFT code, 10 runs (99 to 104 atoms): 59 to 182 s each on 16 vCPUs (AMD EPYC, Intel Xeon).", "rev-vdW-DF2 single point on a slab in our DFT code, with a search for lower electronic states, 4 runs (99 to 104 atoms): 33 to 393 s each on 16 vCPUs (AMD EPYC, Intel Xeon).", "a search for a fragment's poses with the learned potential PET-MAD (69 atoms): 145 s on 16 vCPUs (AMD EPYC).", "a search for a fragment's poses among spectators with the learned potential PET-MAD (104 atoms): 385 s on 16 vCPUs (AMD EPYC).", "r²SCAN+rVV10 single point on a slab in our DFT code, with a search for lower electronic states, 2 runs (99 to 104 atoms): 147 to 183 s each on 16 vCPUs (Intel Xeon).", "optB88-vdW single point on a slab in our DFT code, with a search for lower electronic states, 2 runs (99 to 104 atoms): 36 to 44 s each on 16 vCPUs (AMD EPYC).", "RPBE single point on a slab in our DFT code, with a search for lower electronic states, 2 runs (99 to 104 atoms): 23 to 39 s each on 16 vCPUs (AMD EPYC).", "rev-vdW-DF2 force constants of an adsorbate by finite differences in our DFT code (104 atoms): 391 s on 16 vCPUs (Intel Xeon)."]}